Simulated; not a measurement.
{"material": "a (110) superlattice of perovskite SrTiO₃ and CaTiO₃, with 1 and 3 planes of cations in turn, stress-free", "wanted": "its permittivity, soft modes and gap, as a capacitor's dielectric", "series": ["a (110) superlattice of perovskite SrTiO₃ and another oxide, with 1 and 3 planes of cations in turn, stress-free: that oxide changes", "a (110) superlattice of perovskite SrTiO₃ and CaTiO₃, stress-free: the number of planes of each changes", "a (hkl) superlattice of perovskite SrTiO₃ and CaTiO₃, with 1 and 3 planes of cations in turn, stress-free: the layers' plane changes"], "method": "Plane-wave PAW DFT in VASP 6.6.1 (a patched build, r10), at 0 K and without spin, in a neutral periodic cell, Sr₄Ca₁₂Ti₁₆O₄₈. It has a cutoff of 600 eV, mostly the GW potentials, a correction for Pulay stress, and 4 k-points, moved a quarter of a step off Γ. The learned potential PET-MAD searched for distortions from 34 shaken starts, and PBEsol relaxed its lowest 3 minima and went on from the lowest. Each functional relaxed the atoms and the lattice itself, and went on downhill wherever a vibration at Γ was unstable, alone or with a strain, whose stiffness was taken from the learned potential. So only distortions with this cell's period were tried. Force constants are by central differences: along all 237 directions in PBEsol, and along the soft and polar ones (29 in r²SCAN+rVV10 and 31 in the LDA) in the others, with PBEsol's between the rest. Optical permittivities and Born charges are by perturbation theory, which VASP doesn't have for meta-GGAs. So each permittivity that is labelled r²SCAN+rVV10 has that functional's structure and forces, but PBEsol's optical part and Born charges on that structure. For fields of 1 MV/cm, the atoms are relaxed at fixed strain under the field's forces on their zero-field Born charges, with the symmetry that the field leaves. Gaps are on a finer mesh through Γ. A hybrid's is for the r²SCAN+rVV10 structure, as PBEsol's gap there plus the hybrid's change from it on a coarse mesh. The dielectric-dependent hybrid is PBE0 with its share of exact exchange set to 1 over PBEsol's mean optical permittivity there.", "definitions": "Permittivities are relative and at fixed strain, for one domain with classical ions at 0 K, and have no part from moving walls, hopping defects or carriers. a, b and c are the conventional axes of the ideal perovskite structure, as this cell deforms them. Where it shears them, values along a, b and c are along the three perpendicular directions that lie nearest to them. A mean is a third of the trace. A numerical range is for every force constant being 0.1 eV/Å² stiffer or softer, and a permittivity is given as over a value where a direction that carries a dipole is too flat to resolve. The permittivity between two fields is the change in electric displacement over the change in field, each applied to the relaxed cell. An axis's soft mode is the lowest transverse vibration that gives at least a tenth of the ions' permittivity along it, or else the one that gives most. Where several give about a tenth, a slight change in the forces can change which that is. A negative frequency is an imaginary one. A polar distortion is one that allows a polarisation which the ions on their ideal sites wouldn't, and may be only a dopant's off-centring. Shifts are from the nearest ideal sites, less the anions' mean shift. Their polarisation has no part from the electrons, and includes that of the atoms that move around a dopant or vacancy, which isn't ferroelectricity. Space groups hold within 0.012 Å, and coordinations are Hoppe's effective ones. A cell's framework is the bonds of the cations on Ti's sites, up to 1.3 times each one's mean length. The cell counts as its phase while it keeps most of the ideal framework's bonds, gains few others, and keeps roughly its shape, so it may be tilted, distorted, or rebuilt around a dopant.", "known_errors": ["Against measurements, where the first method is judged by marks that were set beforehand. In these checks alone, a cell with any polar distortion counts as having a 1/ε of 0, since none of the measured crystals is ferroelectric.", "1/ε of titanates and KTaO₃ at room temperature, in r²SCAN+rVV10, PBEsol and the LDA: 5 values are off by a mean 46%, 61% and 32%, or with signs −43%, −61% and −12% (mark 20%). That misses. Scored again afterwards, with each polar cell's own permittivity: 5 values are off by a mean 36%, 42% and 32%, or with signs −33%, −41% and −12%.", "1/ε of rutile, titanates and BaZrO₃ under 50 K, in r²SCAN+rVV10, PBEsol and the LDA: 6 values are off by a mean 32%, 49% and 31%, or with signs −27%, −49% and −2.7% (mark 20%). That misses.", "1/ε between undoped oxides or their axes, in r²SCAN+rVV10, PBEsol and the LDA: 20 changes are off by 23%, 24% and 26% of their mean size (mark 50%); the sign is right in 20, 20 and 20 of 20 (mark 80%). That passes. Scored again afterwards, with each polar cell's own permittivity: 20 changes are off by 24%, 26% and 26% of their mean size; the sign is right in 20, 19 and 20 of 20.", "Whether a crystal, alloy or strained film is ferroelectric when cold, in r²SCAN+rVV10, PBEsol and the LDA: it's right in 17, 15 and 17 of 19 (mark 80%). That passes.", "SrTiO₃'s permittivity between ±1 MV/cm at room temperature, from a fit that is probably extrapolated, and which of two directions in rutile a field lowers more, in r²SCAN+rVV10, PBEsol and the LDA: 1 value is off by 39%, 54% and 17%, or with signs 39%, 54% and 17% (mark 30%); the sign is right in 1, 1 and 1 of 1 (mark 100%). That misses.", "Undoped oxides' soft modes at room temperature, in r²SCAN+rVV10, PBEsol and the LDA: 11 values are off by a mean 17%, 27% and 15%, or with signs −14%, −27% and −9% (mark 15%). That misses.", "Undoped oxides' lattice constants at room temperature, in r²SCAN+rVV10, PBEsol and the LDA: 12 values are off by a mean 0.2%, 0.3% and 1.2%, or with signs −0.2%, −0.3% and −1.2% (mark 0.5%). That passes.", "Undoped oxides' optical permittivity, which for the first method is PBEsol's on its structure, in r²SCAN+rVV10, PBEsol and the LDA: 7 values are off by a mean 15%, 16% and 15%, or with signs 15%, 16% and 15% (mark 10%). That misses.", "Undoped oxides' gaps, mostly optical ones, in HSE06, the dielectric-dependent hybrid, r²SCAN+rVV10, PBEsol and the LDA: 18 values are off by a mean 8%, 6%, 29%, 42% and 40%, or with signs −2.6%, 3.0%, −29%, −42% and −40% (mark 10%); 11 changes are off by 38%, 20%, 38%, 48% and 43% of their mean size (mark 50%); the sign is right in 10, 11, 10, 9 and 10 of 11 (mark 80%). That passes.", "No superlattice has a check against measurements.", "Undoped SrTiO₃ is slightly ferroelectric here in r²SCAN+rVV10 and PBEsol, but not in the LDA, so a change that undoes this can raise its permittivity. The real crystal isn't polar even when cold, because of its ions' quantum motion, which is left out here.", "A ferroelectric cell's permittivity is that of one frozen domain. So a dopant or strain that makes it more polar can lower it here, and yet raise it at room temperature, by bringing the Curie point nearer. No such permittivity has a check against measurements.", "A finer k-mesh moved a soft mode's force constant by up to 0.1 eV/Å² in rutile, anatase and SrTiO₃, which is about 3% of a permittivity of 100, and 30% of one of 1,000. Equivalent axes can differ by as much. Four cases were repeated whole on finer meshes, which moved their gaps by under 1%.", "In the first 63 repeats in Quantum ESPRESSO, with other potentials, PBEsol's 1/ε differed by a median 3%. Soft crystals differed more: KTaO₃'s permittivity was about 330 here and 2,500 there, and BaO's 109 and 75.", "The learned potential slightly favours polar forms. Of the first 135 cells that were searched again from another seed, two ended lower, by 1 and 4 meV per formula unit. "], "doubts": ["Some of these results are doubtful; see the notes after them."], "static_permittivity_normal_to_the_layers": {"r²SCAN+rVV10": 164, "PBEsol": 188, "LDA": 138}, "static_permittivity_along_a_b_c": {"r²SCAN+rVV10": [166, 166, 49.6], "PBEsol": [190, 190, 44.5], "LDA": [141, 141, 50.6]}, "mean_static_permittivity": {"r²SCAN+rVV10": 127, "PBEsol": 142, "LDA": 111}, "principal_static_permittivities": {"r²SCAN+rVV10": [49.6, 164, 167], "PBEsol": [44.5, 188, 192], "LDA": [50.6, 138, 144]}, "optical_permittivity_along_a_b_c": {"PBEsol on the r²SCAN+rVV10 structure": [6.09, 6.09, 5.7], "PBEsol": [6.05, 6.05, 5.64], "LDA": [6.14, 6.14, 5.84]}, "normal to the layers": {"static_permittivity's_numerical_range": {"r²SCAN+rVV10": [152, 179], "PBEsol": [171, 210], "LDA": [129, 150]}, "permittivity_between_fields_of_±1_MV_per_cm": {"r²SCAN+rVV10": 141, "PBEsol": 153, "LDA": 125}, "polarisation_gained_in_each_field_uC_per_cm2": {"r²SCAN+rVV10": [12.43, 12.43], "PBEsol": [13.46, 13.46], "LDA": [11.02, 11.02]}, "energy_stored_in_each_field_J_per_cm3": {"r²SCAN+rVV10": [5.76, 5.76], "PBEsol": [6.13, 6.13], "LDA": [5.25, 5.25]}}, "soft_mode_along_a_b_c_per_cm": {"r²SCAN+rVV10": [86, 86, 91], "PBEsol": [74, 74, 95], "LDA": [87, 87, 95]}, "its_share_of_the_ions'_permittivity": {"r²SCAN+rVV10": [0.17, 0.17, 0.44], "PBEsol": [0.23, 0.23, 0.38], "LDA": [0.13, 0.13, 0.38]}, "the_cell's_lowest_and_highest_optical_vibration_per_cm": {"PBEsol": [74, 810]}, "gap_eV": {"r²SCAN+rVV10": 2.76, "PBEsol": 2.36, "LDA": 2.37, "HSE06": 3.92, "dielectric-dependent hybrid": 3.9}, "dielectric-dependent_hybrid's_share_of_exact_exchange": 0.168, "space_group": {"r²SCAN+rVV10": "Pcc2, with a polar distortion", "PBEsol": "Pcc2, with a polar distortion", "LDA": "Pcc2, with a polar distortion"}, "a_b_c_A": {"r²SCAN+rVV10": [3.825, 3.825, 3.874], "PBEsol": [3.818, 3.818, 3.877], "LDA": [3.784, 3.784, 3.826]}, "angles_deg": {"r²SCAN+rVV10": [90.0, 90.0, 90.1], "PBEsol": [90.0, 90.0, 90.1], "LDA": [90.0, 90.0, 90.1]}, "volume_per_formula_unit_A3": {"r²SCAN+rVV10": 56.69, "PBEsol": 56.51, "LDA": 54.79}, "mean_polar_shift_of_Ti_along_a_b_c_A": {"r²SCAN+rVV10": [0.0, 0.0, 0.132], "PBEsol": [0.0, 0.0, 0.143], "LDA": [0.0, 0.0, 0.119]}, "polarisation_of_the_ions'_shifts_by_formal_charges_uC_per_cm2": {"r²SCAN+rVV10": 23.7, "PBEsol": 26.0, "LDA": 23.0}, "mean_angle_at_the_anions_that_join_octahedra_deg": {"r²SCAN+rVV10": 157.6, "PBEsol": 156.9, "LDA": 156.5}, "what_explains_them_in_r²SCAN+rVV10": {"by_element": {"Sr": {"mean_bond_A": 2.666, "shortest_bond_A": 2.476, "coordination": 10.3, "largest_shift_A": 0.16, "mean_PBEsol_born_charge_along_a_b_c_e": [2.49, 2.49, 2.58]}, "Ca": {"mean_bond_A": 2.483, "shortest_bond_A": 2.297, "coordination": 7.8, "largest_shift_A": 0.42, "mean_PBEsol_born_charge_along_a_b_c_e": [2.49, 2.49, 2.56]}, "Ti": {"mean_bond_A": 1.941, "shortest_bond_A": 1.829, "coordination": 5.7, "largest_shift_A": 0.16, "mean_PBEsol_born_charge_along_a_b_c_e": [6.76, 6.76, 6.05]}, "O": {"largest_shift_A": 0.43, "mean_PBEsol_born_charge_along_a_b_c_e": [-3.08, -3.08, -2.87]}}, "framework's_bonds": {"ideal": 96, "lost": 0, "new": 0}, "valence_edge": {"over_the_mean_potential_at_the_oxygen_cores_eV": 121.95, "elements'_shares": {"O": 0.95}}, "conduction_edge": {"over_the_mean_potential_at_the_oxygen_cores_eV": 124.71, "elements'_shares": {"Ti": 0.94}}}, "changes": {"from": "perovskite SrTiO₃, stress-free", "1000 over the mean static permittivity": {"r²SCAN+rVV10": 6.4, "PBEsol": 4.0, "LDA": 7.5, "methods_agree_on_the_sign": "yes"}, "the gap, in eV": {"r²SCAN+rVV10": 0.38, "PBEsol": 0.24, "LDA": 0.39, "HSE06": 0.43, "dielectric-dependent hybrid": 0.48, "methods_agree_on_the_sign": "yes"}}, "r²SCAN+rVV10_structure": {"cell_A": [[0.0, 0.0, 7.749], [7.647, 7.647, 0.0], [-7.654, 7.654, 0.0]], "fractional_positions": {"Sr": "0.9855 0.0000 0.5000; 0.4855 0.0000 0.5000; 0.0137 0.0000 0.0000; 0.5137 0.0000 0.0000", "Ca": "0.0012 0.2462 0.7506; 0.5471 0.2475 0.7513; 0.0471 0.2475 0.2487; 0.5012 0.2462 0.2494; 0.0253 0.5000 0.5000; 0.5253 0.5000 0.5000; 0.0471 0.7525 0.7513; 0.5012 0.7538 0.7506; 0.9810 0.5000 0.0000; 0.4810 0.5000 0.0000; 0.0012 0.7538 0.2494; 0.5471 0.7525 0.2487", "Ti": "0.2580 0.0046 0.7501; 0.7580 0.9954 0.7501; 0.2580 0.9954 0.2499; 0.7580 0.0046 0.2499; 0.2603 0.2551 0.5055; 0.7603 0.2551 0.4945; 0.2612 0.4952 0.7493; 0.7612 0.5048 0.7493; 0.2587 0.2545 0.9965; 0.7587 0.2545 0.0035; 0.2612 0.5048 0.2507; 0.7612 0.4952 0.2507; 0.2603 0.7449 0.4945; 0.7603 0.7449 0.5055; 0.2587 0.7455 0.0035; 0.7587 0.7455 0.9965", "O": "0.9944 0.9690 0.7499; 0.4944 0.0310 0.7499; 0.2089 0.1388 0.8639; 0.7692 0.1137 0.8869; 0.9944 0.0310 0.2501; 0.4944 0.9690 0.2501; 0.9932 0.2548 0.4628; 0.2150 0.1127 0.6124; 0.2794 0.1414 0.3620; 0.4932 0.2548 0.5372; 0.7794 0.1414 0.6380; 0.7150 0.1127 0.3876; 0.9920 0.5402 0.7511; 0.2092 0.3966 0.8960; 0.1930 0.3635 0.6391; 0.4920 0.4598 0.7511; 0.7870 0.3595 0.8564; 0.7762 0.3956 0.6052; 0.2870 0.6405 0.8564; 0.7092 0.6034 0.8960; 0.9934 0.2557 0.0344; 0.2692 0.1137 0.1131; 0.4934 0.2557 0.9656; 0.7089 0.1388 0.1361; 0.9920 0.4598 0.2489; 0.2762 0.3956 0.3948; 0.2870 0.3595 0.1436; 0.4920 0.5402 0.2489; 0.6930 0.3635 0.3609; 0.7092 0.3966 0.1040; 0.9932 0.7452 0.5372; 0.2762 0.6044 0.6052; 0.1930 0.6365 0.3609; 0.4932 0.7452 0.4628; 0.6930 0.6365 0.6391; 0.7762 0.6044 0.3948; 0.2692 0.8863 0.8869; 0.2794 0.8586 0.6380; 0.7089 0.8612 0.8639; 0.7150 0.8873 0.6124; 0.9934 0.7443 0.9656; 0.2092 0.6034 0.1040; 0.4934 0.7443 0.0344; 0.7870 0.6405 0.1436; 0.2150 0.8873 0.3876; 0.2089 0.8612 0.1361; 0.7794 0.8586 0.3620; 0.7692 0.8863 0.1131"}}, "notes_on_the_results": {"doubts": ["In r²SCAN+rVV10, PBEsol and the LDA the cell is polar, so its permittivity may be a frozen ferroelectric's, and far from that at room temperature."]}, "run_times": ["a search with the learned potential PET-MAD, 3 runs (20 to 80 atoms): 93 to 659 s each on 16 vCPUs (AMD EPYC).", "PBEsol relaxation in VASP, 5 runs (80 atoms): 763 to 1,723 s each on 32 vCPUs (AMD EPYC, Intel Xeon).", "PBEsol forces on displaced atoms in VASP, 16 runs (80 atoms): 2,432 to 4,508 s each on 32 vCPUs (AMD EPYC, Intel Xeon).", "r²SCAN+rVV10 relaxation in VASP (80 atoms): 2,717 s on 32 vCPUs (AMD EPYC).", "perturbation theory in VASP, with no result as it ran out of memory: 7,087 s on 32 vCPUs (AMD EPYC).", "PBEsol permittivity and Born charges by perturbation theory in VASP, 2 runs (80 atoms): 6,592 to 18,762 s each on 32 vCPUs (AMD EPYC).", "r²SCAN+rVV10 forces on displaced atoms in VASP, 12 runs (80 atoms): 1,355 to 3,278 s each on 32 vCPUs (AMD EPYC, Intel Xeon).", "r²SCAN+rVV10 relaxation under constant forces in VASP (80 atoms): 3,804 s on 32 vCPUs (AMD EPYC).", "r²SCAN+rVV10 levels on a fine mesh in VASP (80 atoms): 1,479 s on 32 vCPUs (AMD EPYC).", "PBEsol relaxation under constant forces in VASP, 2 runs (80 atoms): 803 to 1,223 s each on 32 vCPUs (AMD EPYC, Intel Xeon).", "PBEsol levels on a fine mesh in VASP, 2 runs (80 atoms): 1,157 to 1,434 s each on 32 vCPUs (AMD EPYC).", "LDA relaxation in VASP, 2 runs (80 atoms): 859 to 1,273 s each on 32 vCPUs (AMD EPYC, Intel Xeon).", "LDA forces on displaced atoms in VASP, 4 runs (80 atoms): 722 to 2,617 s each on 32 vCPUs (AMD EPYC, Intel Xeon).", "LDA permittivity and Born charges by perturbation theory in VASP (80 atoms): 6,021 s on 32 vCPUs (AMD EPYC).", "LDA relaxation under constant forces in VASP (80 atoms): 1,160 s on 32 vCPUs (Intel Xeon).", "LDA levels on a fine mesh in VASP (80 atoms): 1,252 s on 32 vCPUs (AMD EPYC).", "HSE06 single point in VASP, 3 runs (20 to 80 atoms): 371 to 1,822 s each on 32 vCPUs (AMD EPYC, Intel Xeon).", "dielectric-dependent hybrid single point in VASP (80 atoms): 1,651 s on 32 vCPUs (AMD EPYC).", "PBEsol relaxation in VASP, 4 runs (20 atoms): 103 to 316 s each on 16 vCPUs (AMD EPYC, Intel Xeon).", "PBEsol forces on displaced atoms in VASP, 4 runs (20 atoms): 582 to 1,289 s each on 16 vCPUs (AMD EPYC).", "r²SCAN+rVV10 relaxation in VASP, 3 runs (20 atoms): 293 to 1,237 s each on 16 vCPUs (AMD EPYC).", "PBEsol permittivity and Born charges by perturbation theory in VASP, 2 runs (20 atoms): 872 to 1,308 s each on 16 vCPUs (AMD EPYC).", "r²SCAN+rVV10 forces on displaced atoms in VASP, 6 runs (20 atoms): 498 to 1,066 s each on 16 vCPUs (AMD EPYC, Intel Xeon).", "LDA relaxation in VASP, 2 runs (20 atoms): 141 to 856 s each on 16 vCPUs (AMD EPYC).", "LDA forces on displaced atoms in VASP, 4 runs (20 atoms): 135 to 623 s each on 16 vCPUs (AMD EPYC).", "PBEsol levels on a fine mesh in VASP, 2 runs (20 atoms): 107 to 176 s each on 16 vCPUs (AMD EPYC, Intel Xeon)."]}